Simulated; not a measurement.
{"title": "H₂O replacing Br on (*O)₃SiBr, on α-cristobalite SiO₂(101) with 4.9 single silanols per nm²", "sort": "exchange of an end group", "process": "chemical etching, by neutral molecules or atoms in a vacuum, with no ions, light or solvent", "equation": "(*O)₃SiBr + H₂O(g) → (*O)₃Si(OH) + HBr(g)", "notation": "A star marks an atom that is bound to the rest of the solid, a dot a dangling bond, and (g) one molecule or atom in the gas.", "surface": "α-cristobalite SiO₂(101) with 4.9 single silanols per nm². On the reacting Si atom, Br took the place of OH.", "molecules": ["H₂O, water"], "series": [{"series": "A molecule breaks one of a surface atom's bonds (the proton's relay: none; the surface: α-cristobalite SiO₂(101) with 4.9 single silanols per nm²; the site: 1; the bond: to Br; the atom's end groups: Br; the atom's bonds to the solid: 3)", "what_changes": "the etchant", "here": "H₂O"}, {"series": "A molecule breaks one of a surface atom's bonds (the etchant: H₂O; the proton's relay: none; the surface: α-cristobalite SiO₂(101) with 4.9 single silanols per nm²; the site: 1; the atom's bonds to the solid: 3; the kind of bond: an end group's)", "what_changes": "the atom's end groups", "here": "Br, bond to Br"}, {"series": "A molecule breaks one of a surface atom's bonds (the etchant: H₂O; the proton's relay: none; the atom's end groups: Br; the atom's bonds to the solid: 3; the kind of bond: an end group's)", "what_changes": "the surface and its site", "here": "α-cristobalite SiO₂(101) with 4.9 single silanols per nm²; site 1; (*O)₃SiBr; bond to Br"}, {"series": "A molecule breaks one of a surface atom's bonds (the etchant: H₂O; the proton's relay: none; the surface: α-cristobalite SiO₂(101) with 4.9 single silanols per nm²; the site: 1; the bond: to X; the atom's end groups: X; the atom's bonds to the solid: 3)", "what_changes": "the halogen X", "here": "Br"}], "method": {"slab": "The slab was cut from the bulk crystal, with two sheets of tetrahedra. Its lowest layers are held at the bulk's places, and their cut bonds are capped with H. Its top was annealed with the learned potential PET-MAD-S 1.6, and r²SCAN+rVV10 then chose among several forms. For this record DFT relaxed all but the 40 held atoms of the slab's 111 (Si₃₂H₁₅O₆₃Br), in a periodic cell of 12.86 by 12.86 Å at 99° (1.63 nm²) that is 25 Å high. The cell's sides and the held atoms' places were set beforehand, with our DFT code, another plane-wave PAW code.", "dft": "Plane-wave PAW DFT in VASP 6.6.1, with a cutoff of 500 eV, the Γ point alone, Gaussian smearing of 0.01 eV and a dipole correction. Each gas is one molecule in a box, at the same cutoff. The PAW datasets are VASP's Br_GW, H_GW, O_GW_new and Si, whose projectors are applied in real space on slabs. Structures were converged on r²SCAN+rVV10's own forces, to 0.03 eV/Å unless a doubt says otherwise, by our optimiser, in which a learned potential only chooses the next point. Each energy is then a single point from a fresh start, with its total moment held at a whole number. Where a closed shell on a slab had orbitals that polarise easily, or a narrow gap, a start with opposed moments was tried too, and a triplet if that won, if the gap was narrow or, in r²SCAN+rVV10, if one atom had filled and empty levels close together. A molecule with a small gap was tried at other total moments. Other methods began from r²SCAN+rVV10's moments, and on a slab kept an open shell's total. The lowest state is given, and that search can miss a lower one. The values in HSE06-D3(BJ), rev-vdW-DF2 and RPBE are such single points on r²SCAN+rVV10's structures, and not those methods' own minima or saddles. RPBE has no dispersion term, so can put a state that dispersion binds, as it does a large adsorbed molecule, far too high. Short launches in RPBE start each run, seed its spins, and print the charges of r²SCAN+rVV10's orbitals, which they then hold still. Their energies and forces, of which VASP can warn, aren't used. HSE06's exact exchange is on VASP's coarser grid (PRECFOCK = Fast), which by an estimate puts about 1% of such cases off by 0.02 to 0.05 eV, or over 10% of a small value.", "search": "Paths were searched with the potential PET-MAD (PET-MAD-S 1.6, learned from r²SCAN without spin), with D3(BJ) added. From 1 choice of reacting atoms it relaxed 202 poses with the bonds half made, tried to climb from 32 of them to saddles, and drove the bonds from 16 other starts, and found 25 paths, repeats included. 6 of the lowest paths were then tried in DFT. The record gives one that runs downhill from the gas if there is one, and otherwise the lowest, preferring those without side reactions. Each saddle has a negative curvature in DFT, and was followed down on both sides. A lower path, or another reaction altogether, may exist. Any barrier between the gas and the path's start wasn't searched for in DFT. Beside those counts, a second search from 28 new starts, with another learned potential, offered DFT one further path. The lowest product was also sought by a second search, from new starts.", "clusters": "A value “on a cluster” is the slab's in HSE06-D3(BJ), plus the named method's less HSE06-D3(BJ)'s on H5BrO4Si, which is cut from each structure around the reacting atoms, with H on its 3 cut bonds. A gas is its own cluster. Those runs are PySCF's, all-electron and scalar-relativistic (X2C), with density fitting and no counterpoise correction. The functionals are in x2c-TZVPPall with added diffuse functions, and the VV10 and rVV10 terms are evaluated on densities that were converged without them. CCSD(T) is on restricted Hartree–Fock orbitals in x2c-TZVPPall, with a frozen core, and without the empty natural orbitals that MP2 and HSE06 hardly fill. MP2 adds those orbitals and the step to x2c-QZVPPall with diffuse functions, without extrapolating. Whatever the cluster leaves out, such as most of a molecule's binding by dispersion, stays the hybrid's. As a test of the cut, the change from r²SCAN+rVV10 to HSE06-D3(BJ) in the barrier differs by 0.00 eV between cluster and slab, or 1% of that value. In six steps of deposition, ωB97M-V's values on a cluster lay a mean 0.07 eV (6%) from its values on the whole slab in our DFT code, mostly binding more, and 0.19 eV (25%) for one adsorption.", "zero_point_terms": "They are harmonic, from the vibrations of 8 atoms at and around the reacting bonds, with all the others held. DFT's are from central differences of 0.03 Å, which soften the turning of an X–H, so that a free H₂'s or HF's reads up to about 200i cm⁻¹. "}, "known_errors": ["Where 17 saddles from the same search were set against experiments, mostly for small molecules on silicon and metals, r²SCAN+rVV10's energy from the gas was off by 0.38 eV on average (70% of their mean size), and too low in 16. Against seven measured activation energies of eliminations from silanes, halodisilanes and germanes in the gas, r²SCAN+rVV10 with zero-point terms was off by 0.18 eV on average (8%), and missed our mark on the changes between like reactions (0.28 eV off, or about 100% of their mean size). On those molecules ωB97M-V (7%) and CCSD(T) (5%) met our marks. The highest step of one atom's removal didn't predict the measured activation energies of eight whole etches of Si and SiO₂, and missed our mark. Three of those, all by halogens or their atoms, had a stage for which no path to a stable product was found, and the other five were off by 0.8 eV on average (about 80%). These checks, and any counts of repeated searches, are from calculations in our DFT code, another code. The quickest 26 of 28 steps that were searched afresh in both codes had the same sort of outcome, though in one a search found only a part of the path. Their r²SCAN+rVV10 barriers and other energies differed by a mean 0.018 eV (under 2%), and by at most 0.05 eV but for two reaction energies (0.13 and 0.28 eV), whose searches probably found different products. The other 2 weren't compared.", "In a random 44 steps with a whole barrier, a harder search from another seed moved that by a mean 0.04 eV (3%), and lowered no highest saddle by over 0.05 eV, but in two it found only a barrier 0.3 or 0.5 eV (5 or 48%) higher. Of eight with a partial or stray path, it lowered one by 1.05 eV (75% of those barriers' mean). Of 11 with no barrier, it gave a saddle in one. ", "Energies are electronic ones, extrapolated to no smearing, with no zero-point, thermal or entropy terms and no spin–orbit coupling. They hold for this slab and coverage, and the slab's size wasn't varied for this case."], "doubts": ["Some of these results are doubtful; see the notes after them."], "reacting_bonds": {"mechanism_searched": "The reacting Si atom gains OH, and the Br atom from which it parts gains H.", "site_and_mechanism": "directly", "bonds_to_form": ["Si81–O112", "Br111–H113"], "bonds_to_break": ["O112–H113", "Si81–Br111"]}, "outcome": "One saddle was found on the path.", "values": [{"quantity": "barrier"}, {"quantity": "saddle's energy from the gas", "definition": "The energy of the saddle less that of the reactants apart. It's negative where the saddle lies below the gas's level.", "eV": {"r²SCAN+rVV10": 0.32, "CCSD(T) on a cluster": 0.51, "HSE06-D3(BJ)": 0.43, "rev-vdW-DF2": 0.36, "RPBE": 0.9, "ωB97M-V on a cluster": 0.4}, "agreement": "The slab's 3 methods with dispersion agree on the sign, and span 0.11 eV, or 34% of r²SCAN+rVV10's value. RPBE, without dispersion, has the same sign as r²SCAN+rVV10.", "zero_point_term_to_add_eV": {"r²SCAN+rVV10": 0.12}}, {"quantity": "reverse barrier"}, {"quantity": "adsorption energy"}, {"quantity": "reaction energy", "definition": "The energy of the products apart less that of the reactants apart. It's negative where the step releases energy. The surface after was relaxed from this path's end, and may not be in its lowest form.", "eV": {"r²SCAN+rVV10": -0.27, "CCSD(T) on a cluster": -0.23, "HSE06-D3(BJ)": -0.13, "rev-vdW-DF2": -0.23, "RPBE": -0.22, "ωB97M-V on a cluster": -0.2}, "agreement": "The slab's 3 methods with dispersion agree on the sign, and span 0.14 eV, or 52% of r²SCAN+rVV10's value. RPBE, without dispersion, has the same sign as r²SCAN+rVV10.", "zero_point_term_to_add_eV": {"r²SCAN+rVV10": -0.04}}, {"quantity": "reaction energy before anything leaves", "definition": "The energy of the path's end less that of the reactants apart.", "eV": {"r²SCAN+rVV10": -0.68, "CCSD(T) on a cluster": -0.55, "HSE06-D3(BJ)": -0.56, "rev-vdW-DF2": -0.6, "RPBE": -0.31, "ωB97M-V on a cluster": -0.54}, "agreement": "The slab's 3 methods with dispersion agree on the sign, and span 0.12 eV, or 18% of r²SCAN+rVV10's value. RPBE, without dispersion, has the same sign as r²SCAN+rVV10.", "zero_point_term_to_add_eV": {"r²SCAN+rVV10": 0.01}}, {"quantity": "desorption energy of what leaves", "definition": "The energy of the products apart less that of the path's end. It includes the surface's relaxation afterwards, and no barrier to it was searched for.", "eV": {"r²SCAN+rVV10": 0.41, "CCSD(T) on a cluster": 0.32, "HSE06-D3(BJ)": 0.42, "rev-vdW-DF2": 0.37, "RPBE": 0.09, "ωB97M-V on a cluster": 0.34}, "agreement": "The slab's 3 methods with dispersion agree on the sign, and span 0.05 eV, or 12% of r²SCAN+rVV10's value. RPBE, without dispersion, has the same sign as r²SCAN+rVV10.", "zero_point_term_to_add_eV": {"r²SCAN+rVV10": -0.05}}], "notes": ["A separate search over sites and conformers found no product of this equation alone that lies more than 0.05 eV below this path's."], "states": {"about": "All of these are r²SCAN+rVV10's, unless a key names another method. An atom's number is its place in the cell, and a bonded neighbour is any atom within about 1.3 times the sum of the covalent radii, which at a saddle can be a mere contact. Energies count from the surface before the step, with any arriving gas far away. An imaginary wavenumber is from DFT's curvature along a direction that the optimiser's model gave, so its size is roughly a lower limit. Stiff vibrations are the harmonic ones above 1300 cm⁻¹, of the atoms around the reacting bonds alone. A slab's gap and edges are those of the whole thin slab at its k-points, surface states and underside included, so they aren't the material's own. Where a molecule has no bound empty level, its LUMO is a state of its box. The dipole is the whole cell's, and is positive where its positive end is on top. Bader's charges are from VASP's smooth valence density, in basins that critic2 found, and in tests lay up to 0.23 e from those of our DFT code (about 6% of Si's, and 10% of H's). ", "in_order": [{"state": "the surface before the step", "is": "a minimum", "lengths_Å": {"Si81–Br111": 2.21}, "bonded_neighbours_Å": {"Si81": "O85 1.61, O78 1.61, O57 1.61, Br111 2.21", "Br111": "Si81 2.21"}, "bader_charges_e": {"Si81": 3.14, "Br111": -0.7}, "gap_eV": {"r²SCAN+rVV10": 6.37, "HSE06-D3(BJ)": 7.19}, "band_edges_from_the_vacuum_eV": {"r²SCAN+rVV10": {"highest_filled": -7.97, "lowest_empty": -1.59}, "HSE06-D3(BJ)": {"highest_filled": -8.63, "lowest_empty": -1.44}}, "dipole_e_Å": -0.14}, {"state": "the arriving gas", "is": "a molecule of H₂O", "lengths_Å": {"O112–H113": 0.96}, "stiff_vibrations_per_cm": [1629, 3778, 3882], "bonded_neighbours_Å": {"O112": "H113 0.96, H114 0.96", "H113": "O112 0.96"}, "bader_charges_e": {"O112": -1.25, "H113": 0.62}, "homo_lumo_gap_eV": {"r²SCAN+rVV10": 7.19, "HSE06-D3(BJ)": 7.95}}, {"state": "the adsorbed complex", "is": "a minimum off the path, the lowest that was found with the gas whole, which may lie at another site", "energy_eV": -0.65, "lengths_Å": {"O112–H113": 0.97, "O112–H102": 1.76, "H113–O97": 2.01}, "stiff_vibrations_per_cm": [1644, 3615, 3812], "bonded_neighbours_Å": {"O97": "H101 0.97, Si73 1.63", "H102": "O98 0.99", "O112": "H114 0.96, H113 0.97", "H113": "O112 0.97"}, "bader_charges_e": {"O97": -1.48, "H102": 0.68, "O112": -1.29, "H113": 0.65, "sum over the atoms from the gas": 0.02}, "gap_eV": {"r²SCAN+rVV10": 6.16, "HSE06-D3(BJ)": 6.95}, "dipole_e_Å": -0.15}, {"state": "the path's start", "is": "a minimum", "energy_eV": 0.28, "lengths_Å": {"Si81–O112": 2.08, "Br111–H113": 2.9, "O112–H113": 0.97, "Si81–Br111": 2.28}}, {"state": "the saddle", "is": "a saddle", "energy_eV": 0.32, "lengths_Å": {"Si81–O112": 1.97, "Br111–H113": 2.51, "O112–H113": 0.97, "Si81–Br111": 2.35}, "angles_deg": {"H113–O112–Si81": 113, "Br111–Si81–O112": 81, "O112–H113–Br111": 98, "Si81–Br111–H113": 62}, "stiff_vibrations_per_cm": [1653, 3227, 3669], "bonded_neighbours_Å": {"Si81": "O78 1.63, O85 1.65, O57 1.66, O112 1.97, Br111 2.35", "Br111": "Si81 2.35", "O112": "H113 0.97, H114 0.99, Si81 1.97", "H113": "O112 0.97"}, "bader_charges_e": {"Si81": 3.14, "Br111": -0.7, "O112": -1.4, "H113": 0.69}, "gap_eV": {"r²SCAN+rVV10": 5.27, "HSE06-D3(BJ)": 6.02}, "dipole_e_Å": -0.04}, {"state": "the path's end", "is": "a minimum", "energy_eV": -0.68, "lengths_Å": {"Si81–O112": 1.65, "Br111–H113": 1.5, "O112–H113": 1.55, "Si81–Br111": 4.06}, "stiff_vibrations_per_cm": [1771, 3658], "bonded_neighbours_Å": {"Si81": "O85 1.61, O57 1.61, O78 1.61, O112 1.65", "Br111": "H113 1.50", "O112": "H114 0.97, Si81 1.65", "H113": "Br111 1.50"}, "bader_charges_e": {"Si81": 3.24, "Br111": -0.35, "O112": -1.46, "H113": 0.33}, "gap_eV": {"r²SCAN+rVV10": 6.3, "HSE06-D3(BJ)": 7.07}, "dipole_e_Å": -0.19}, {"state": "the surface after the step", "is": "a minimum", "lengths_Å": {"Si81–O112": 1.63}, "stiff_vibrations_per_cm": [3764], "bonded_neighbours_Å": {"Si81": "O85 1.62, O78 1.62, O57 1.62, O112 1.63", "O112": "H114 0.97, Si81 1.63"}, "bader_charges_e": {"Si81": 3.24, "O112": -1.48}, "gap_eV": {"r²SCAN+rVV10": 6.72, "HSE06-D3(BJ)": 7.76}, "band_edges_from_the_vacuum_eV": {"r²SCAN+rVV10": {"highest_filled": -8.32, "lowest_empty": -1.6}, "HSE06-D3(BJ)": {"highest_filled": -9.21, "lowest_empty": -1.45}}, "dipole_e_Å": -0.11}, {"state": "the leaving gas", "is": "a molecule of HBr", "lengths_Å": {"Br111–H113": 1.42}, "stiff_vibrations_per_cm": [2647], "bonded_neighbours_Å": {"Br111": "H113 1.42", "H113": "Br111 1.42"}, "bader_charges_e": {"Br111": -0.12, "H113": 0.12}, "homo_lumo_gap_eV": {"r²SCAN+rVV10": 6.78, "HSE06-D3(BJ)": 7.31}}]}, "structures": {"about": "Positions in Å of the reacting groups and the atoms that hold them, with the vacuum along +z. The minima and saddles are r²SCAN+rVV10's. The slab is periodic in its plane, so two bonded atoms may be printed a cell apart.", "the path's start": "O57 5.47 11.22 11.76; O78 3.70 13.06 12.52; Si81 5.06 12.26 12.96; O85 6.21 13.43 12.78; Br111 5.53 12.10 15.19; O112 3.78 10.70 13.45; H113 3.11 10.92 14.12; H114 4.21 9.86 13.74", "the saddle": "O57 5.38 11.16 11.78; O78 3.71 13.07 12.46; Si81 5.02 12.25 12.98; O85 6.33 13.22 12.81; Br111 5.00 12.78 15.28; O112 3.98 10.71 13.65; H113 3.53 10.90 14.50; H114 4.41 9.81 13.72", "the path's end": "O57 5.26 11.11 11.59; O78 3.74 13.08 12.44; Si81 5.09 12.25 12.72; O85 6.34 13.25 12.82; Br111 2.95 12.73 16.13; O112 4.92 11.48 14.18; H113 3.97 12.11 15.22; H114 4.93 10.51 14.17"}, "notes_on_the_results": {"doubts": ["The path's start lies 0.92 eV above the adsorbed complex. No path up to it was converged, so a higher saddle may lie there."]}, "run_times": ["search for the step's paths with the learned potential PET-MAD and D3(BJ) (114 atoms): 5,641 s on 16 vCPUs (AMD EPYC).", "starts for a second search with the learned potential PET-MAD and D3(BJ) (114 atoms): 304 s on 8 vCPUs (AMD EPYC).", "searches for saddles and their ends with a learned potential, and not DFT (114 atoms): 17 s on one shared H100.", "single points on a second search's paths with the learned potential PET-MAD and D3(BJ) (114 atoms): 194 s on 4 vCPUs (AMD EPYC).", "search for the lowest product with the learned potential PET-MAD and D3(BJ) (114 atoms): 334 s on 16 vCPUs (Intel Xeon).", "first guesses at the step's saddles with the learned potential PET-MAD and D3(BJ) (114 atoms): 215 s on 16 vCPUs (Intel Xeon).", "relaxations with a learned potential, and not DFT (112 atoms): 35 s on one shared H100.", "checks of the proposed structures with the learned potential PET-MAD and D3(BJ) (114 atoms): 40 s on 8 vCPUs (AMD EPYC).", "single points of a molecule or a capped cluster in HSE06-D3(BJ), ωB97M-V, r²SCAN+rVV10, in a triple-zeta basis, in PySCF, 7 runs (2 to 11 atoms): 10 to 88 s each on 8 vCPUs (AMD EPYC, Intel Xeon).", "CCSD(T) of a molecule or a capped cluster in a triple-zeta basis, with MP2 in a quadruple-zeta one, in PySCF, 4 runs (2 to 9 atoms): 6 to 77 s each on 8 vCPUs (AMD EPYC, Intel Xeon).", "CCSD(T) of a molecule or a capped cluster in a triple-zeta basis, with MP2 in a quadruple-zeta one, in PySCF, 3 runs (11 atoms): 139 to 172 s each on 16 vCPUs (AMD EPYC)."]}